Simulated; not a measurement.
{"formula": "Ti2GeO6", "space_group": "P4_2/mnm", "property": "phonon spectrum", "method": {"name": "harmonic phonons by finite displacements in r²SCAN", "program": "Our DFT code for the forces and phonopy 4.13 for the interpolation, with our own scripts for the force constants and sums", "known_error": "In our tests of r²SCAN, 11 of 136 crystals with a measured structure had an imaginary mode, and in 7 crystals whose lowest mode was at 20i to 73i cm⁻¹, VASP's lay within 9 cm⁻¹ of it."}, "notes": ["The force constants are from frozen waves at 6 distinct wavevectors, on a superlattice that is at least 9 Å across.", "The LO–TO splitting is from Born charges and ε∞ found by perturbation theory in our DFT code with r²SCAN.", "The zone's boundary is listed only where a wave doubles the cell.", "The dispersion's lines are in the reciprocal axes of the conventional cell, and run from Γ up to the wave that doubles the primitive cell. A point with * is interpolated, which is least sure for the lowest branches, and can make a real mode imaginary. At ζ = 0 the longitudinal modes have their shift for that direction. On a superlattice under 10 Å across, a low mode with * can be off by half or more, as one was in our test of HfVGe.", "A negative frequency is an imaginary one.", "The remaining notes are on the crystal's structure and ground state.", "The gap in r²SCAN is typically 20 to 30% too narrow, by our tests."], "caution": "Some of these results are doubtful; see the notes after them.", "values": {"has_imaginary_modes": true, "most_imaginary_frequency_cm-1": -46, "most_imaginary_at": "M", "highest_frequency_cm-1": 817, "optical_frequencies_at_gamma_cm-1": [-38, -38, 127, 127, 152, 175, 202, 202, 216, 261, 277, 279, 279, 297, 297, 310, 310, 323, 324, 324, 373, 374, 376, 376, 376, 391, 391, 412, 421, 454, 454, 456, 463, 463, 489, 504, 504, 527, 539, 539, 563, 586, 587, 587, 614, 620, 720, 735, 750, 762, 817], "frequencies_at_zone_boundary_cm-1": {"M": [-46, -46, 91, 91, 139, 139, 143, 143, 184, 184, 245, 245, 273, 273, 309, 309, 311, 311, 332, 332, 337, 337, 345, 345, 358, 358, 359, 359, 382, 382, 410, 410, 412, 412, 461, 461, 476, 476, 504, 504, 504, 504, 513, 513, 580, 580, 598, 598, 734, 734, 762, 762, 785, 785], "Z": [-14, -14, 69, 69, 108, 108, 175, 175, 188, 188, 217, 217, 255, 255, 262, 262, 264, 264, 325, 325, 329, 329, 351, 351, 367, 367, 423, 423, 432, 432, 434, 434, 444, 444, 459, 459, 500, 500, 507, 507, 543, 543, 581, 581, 585, 585, 615, 615, 711, 711, 762, 762, 800, 800], "A": [-12, -12, 87, 87, 133, 133, 218, 218, 237, 237, 238, 238, 253, 253, 276, 276, 281, 281, 306, 306, 315, 315, 337, 337, 346, 346, 374, 374, 405, 405, 442, 442, 446, 446, 466, 466, 468, 468, 471, 471, 518, 518, 520, 520, 577, 577, 595, 595, 726, 726, 771, 771, 781, 781], "X": [105, 105, 163, 163, 166, 166, 180, 180, 190, 190, 203, 203, 262, 262, 276, 276, 281, 281, 289, 289, 320, 320, 350, 350, 377, 377, 391, 391, 398, 398, 438, 438, 449, 449, 468, 468, 486, 486, 486, 486, 550, 550, 569, 569, 626, 626, 630, 630, 718, 718, 724, 724, 809, 809], "R": [125, 125, 130, 130, 163, 163, 169, 169, 216, 216, 221, 221, 263, 263, 280, 280, 287, 287, 311, 311, 315, 315, 326, 326, 350, 350, 382, 382, 399, 399, 417, 417, 463, 463, 475, 475, 485, 485, 504, 504, 555, 555, 577, 577, 622, 622, 634, 634, 681, 681, 778, 778, 780, 780]}, "dispersion_cm-1": {"(ζ, 0, 0)": {"ζ = 0": [-38, -38, 0, 0, 0, 127, 140, 152, 175, 202, 216, 261, 276, 277, 279, 297, 297, 310, 310, 323, 324, 324, 373, 373, 374, 375, 376, 391, 391, 412, 421, 441, 454, 454, 456, 463, 463, 489, 504, 527, 539, 539, 563, 569, 586, 587, 614, 620, 720, 735, 750, 762, 798, 817], "ζ = 1/4*": [60, 71, 98, 120, 137, 140, 150, 166, 189, 217, 220, 233, 240, 251, 269, 270, 288, 301, 312, 317, 326, 345, 346, 352, 356, 394, 399, 401, 418, 422, 425, 431, 434, 440, 460, 470, 472, 488, 489, 512, 535, 544, 548, 586, 598, 612, 618, 642, 703, 724, 739, 755, 802, 814], "ζ = 1/2": [105, 105, 163, 163, 166, 166, 180, 180, 190, 190, 203, 203, 262, 262, 276, 276, 281, 281, 289, 289, 320, 320, 350, 350, 377, 377, 391, 391, 398, 398, 438, 438, 449, 449, 468, 468, 486, 486, 486, 486, 550, 550, 569, 569, 626, 626, 630, 630, 718, 718, 724, 724, 809, 809]}, "(ζ, ζ, 0)": {"ζ = 0": [-38, -38, 0, 0, 0, 127, 140, 152, 175, 202, 216, 261, 276, 277, 279, 297, 297, 310, 310, 323, 324, 324, 373, 373, 374, 375, 376, 391, 391, 412, 421, 441, 454, 454, 456, 463, 463, 489, 504, 527, 539, 539, 563, 569, 586, 587, 614, 620, 720, 735, 750, 762, 798, 817], "ζ = 1/4*": [28, 90, 97, 121, 134, 165, 166, 175, 193, 213, 224, 232, 234, 253, 268, 286, 293, 305, 315, 316, 321, 323, 343, 351, 375, 381, 384, 402, 407, 410, 417, 418, 433, 439, 458, 459, 474, 484, 489, 508, 514, 560, 562, 571, 582, 591, 621, 623, 713, 713, 743, 765, 803, 814], "ζ = 1/2": [-46, -46, 91, 91, 139, 139, 143, 143, 184, 184, 245, 245, 273, 273, 309, 309, 311, 311, 332, 332, 337, 337, 345, 345, 358, 358, 359, 359, 382, 382, 410, 410, 412, 412, 461, 461, 476, 476, 504, 504, 504, 504, 513, 513, 580, 580, 598, 598, 734, 734, 762, 762, 785, 785]}, "(0, 0, ζ)": {"ζ = 0": [-38, -38, 0, 0, 0, 127, 127, 152, 175, 202, 202, 216, 277, 279, 279, 297, 297, 310, 310, 323, 324, 324, 370, 373, 374, 376, 376, 391, 391, 412, 421, 454, 454, 456, 463, 463, 489, 504, 504, 527, 539, 539, 563, 582, 587, 587, 614, 620, 720, 735, 750, 753, 781, 817], "ζ = 1/4*": [-31, -31, 46, 46, 97, 120, 120, 158, 200, 201, 209, 209, 259, 259, 273, 286, 286, 296, 316, 316, 329, 339, 339, 359, 372, 372, 404, 404, 406, 430, 430, 448, 448, 453, 461, 461, 494, 502, 502, 521, 541, 541, 570, 584, 586, 586, 613, 619, 714, 721, 755, 762, 785, 812], "ζ = 1/2": [-14, -14, 69, 69, 108, 108, 175, 175, 188, 188, 217, 217, 255, 255, 262, 262, 264, 264, 325, 325, 329, 329, 351, 351, 367, 367, 423, 423, 432, 432, 434, 434, 444, 444, 459, 459, 500, 500, 507, 507, 543, 543, 581, 581, 585, 585, 615, 615, 711, 711, 762, 762, 800, 800]}}, "density_of_states": {"bin_width_cm-1": 50, "percent_of_modes": [1, 3, 6, 6, 8, 10, 11, 8, 9, 11, 5, 7, 5, 1, 4, 5, 2], "percent_imaginary": 0.2}, "mean_frequency_cm-1": null, "zero_point_energy_meV_per_atom": null, "vibrational_entropy_J_per_K_mol_atoms": null, "isochoric_heat_capacity_J_per_K_mol_atoms": null}, "structure": {"cell": {"a": 4.534, "c": 8.807}, "sites": [["Ti", "4e", 0, 0, 0.3344], ["Ge", "2a", 0, 0, 0], ["O", "4f", 0.2996, 0.2996, 0], ["O", "8j", 0.3077, 0.3077, 0.3385]], "relaxed_in": "r²SCAN", "starting_structure": "a calculated one from the Alexandria database"}, "ground_state": {"method": "r²SCAN", "program": "our DFT code", "energy_above_hull_meV_per_atom": 34, "magnetic_order": "none"}, "notes_on_the_results": {"notes": ["There are imaginary modes at 4 of the 6 wavevectors that were calculated. The lowest calculated mode is 46i cm⁻¹ at M. It has 98% of its kinetic energy on Ti, and moves the atoms mostly perpendicular to c. Ti moves furthest. So the crystal would distort at 0 K, unless zero-point motion prevents it. Heat can make such a structure stable, which harmonic phonons can't show.", "The optical frequencies at Γ are without the shift of the longitudinal modes, which takes none above the highest.", "The sums over the modes don't count as values, since they need every mode to be real. With every imaginary mode, which is 0.2% of all, taken as a real one of the same size, the sums over the zone give a mean frequency of 400 cm⁻¹, a zero-point energy of 74.4 meV per atom, and at 298 K an entropy of 16.2 and a heat capacity of 18.1 J/(K·mol of atoms). The lowest gap in the spectrum runs from 648 to 681 cm⁻¹."]}, "run_times": {"this_property": ["Our DFT code, r²SCAN single point (18 atoms, 128 k-points): 16 s on 4 vCPUs (AMD EPYC).", "Our DFT code, r²SCAN single point, 41 runs: from 11 s (18 atoms, 128 k-points) to 57 s (36 atoms, 64 k-points) on 16 vCPUs, summing to 19 min.", "Our DFT code, r²SCAN DFPT permittivity and Born charges with their ground state (18 atoms, 72 k-points, further k-points of its own for the field's response): 14 s on 16 vCPUs (AMD EPYC).", "phonopy, phonon spectrum and thermal properties from given force constants (18 atoms): 5 s on 4 vCPUs (Intel Xeon).", "phonopy, phonon density of states from given force constants (18 atoms): 2 s on 4 vCPUs (Intel Xeon).", "phonopy, phonon dispersion from given force constants (18 atoms): 2 s on 4 vCPUs (Intel Xeon).", "Together these used 5.1 vCPU-hours."]}}